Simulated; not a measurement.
{"formula": "Li4MnF7", "space_group": "P-1", "property": "magnetic ground state among collinear orders", "method": {"name": "r²SCAN+U (U = 1.7 eV on Mn)", "program": "dft", "known_error": "On oxides and halides with a U in our tests, it told rightly whether a magnet has a net moment or is an antiferromagnet in 158 of 184, missed measured ordered moments by 0.3 μB on average, and gave an order to 10 of 11 that really have none. Its competing phases and elements may have used any of our builds. Put on one zero, their energies agreed within 0.13 meV per atom in nine of ten, but about one magnetic run in fifty ended in another state."}, "notes": ["The moments are spins alone, and a site's is that within a sphere whose radius is about 0.4 of its atom's shortest bond.", "A label such as Mn1 counts that element's sites, in the structure's order.", "In our tests on five chlorides and bromides, the gap in r²SCAN with a U was up to 1.5 eV too narrow. We have tested no fluoride, whose gap may be several eV too narrow."], "caution": "Some of these results are doubtful; see the notes after them.", "values": {"magnetic_order": "ferrimagnetic", "kind_of_order_is_decided_in_this_method": true, "net_moment_μB_per_formula_unit": 0.0, "site_moments_μB": {"Mn1": 3.27, "Mn2": -3.28, "F1": 0.05}, "list_of_orders": [{"order": "spins opposed in all of the Mn1–Mn2 pairs at 3.68 Å, all at 5.47 Å, none at 6.15 Å and all of the Mn1–Mn1 pairs at 6.85 Å", "energy_meV_per_magnetic_atom": -2.2}, {"order": "spins opposed in all of the Mn1–Mn2 pairs at 3.68 Å, none at 5.47 Å, none at 6.15 Å and all of the Mn1–Mn1 pairs at 6.85 Å", "energy_meV_per_magnetic_atom": -2.2}, {"order": "the ground state's order (spins opposed in all of the Mn1–Mn2 pairs at 3.68 Å, all at 5.47 Å, all at 6.15 Å and none of the Mn1–Mn1 pairs at 6.85 Å)", "energy_meV_per_magnetic_atom": -2.0}, {"order": "parallel spins", "energy_meV_per_magnetic_atom": 0}]}, "structure": {"cell": {"a": 5.523, "b": 6.852, "c": 7.353, "alpha": 63.23, "beta": 69.7, "gamma": 76.21}, "sites": [["Li", "2i", 0.1524, 0.5418, 0.3121], ["Li", "2i", 0.162, 0.554, 0.8022], ["Li", "2i", 0.4746, 0.7187, 0.8766], ["Li", "2i", 0.4866, 0.7114, 0.3518], ["Mn", "1a", 0, 0, 0], ["Mn", "1b", 0, 0, 0.5], ["F", "2i", 0.073, 0.6783, 0.018], ["F", "2i", 0.107, 0.8775, 0.257], ["F", "2i", 0.175, 0.2473, 0.3034], ["F", "2i", 0.2251, 0.476, 0.5658], ["F", "2i", 0.2984, 0.8435, 0.5701], ["F", "2i", 0.3414, 0.0232, 0.8482], ["F", "2i", 0.4885, 0.4347, 0.8463]], "relaxed_in": "r²SCAN+U (U = 1.7 eV on Mn)", "starting_structure": "a calculated one from the Materials Project"}, "ground_state": {"method": "r²SCAN+U", "program": "dft", "energy_above_hull_meV_per_atom": 26}, "notes_on_the_results": {"notes": ["By their coarse meshes of k-points, the list's energies can be several meV off.", "Learned potentials relaxed some other structures of this formula and put them higher, and DFT didn't calculate them, so one may still be lower.", "Its opposed Mn moments are equal, as in an antiferromagnet, and it counts as ferrimagnetic only because no symmetry relates their sites. Spins are opposed in all of the Mn1–Mn2 pairs at 3.68 Å.", "No state is clearly lower than this one, of those found from 12 collinear starts. The list's distances and energies, per Mn, are from rougher runs with fewer k-points, on the structure relaxed from parallel spins. With the full k-points, and relaxed only where that promised a gain, this state lies 2.0 meV per Mn below parallel spins. Relaxing this order promised next to no gain, so its structure is the one to which the parallel start relaxed. The list leaves out further states, from −2.0 up.", "The electrons with a U may settle in several states, and this is the lowest that a search found in this cell."]}}